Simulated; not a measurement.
{"formula": "Zn3TeS2", "space_group": "Cc", "property": "phonon spectrum", "method": {"name": "harmonic phonons by finite displacements in r²SCAN", "program": "The DFT code for the forces and phonopy 4.13 for the interpolation, with our own scripts for the force constants and sums", "known_error": "In our tests of r²SCAN on insulators without moments, the highest optical frequency at Γ, without any longitudinal shift, was typically 1.3% from the measured one (91 crystals) and the entropy at 298 K 1.2% (62), with nine in ten within about 6 and 4%, but one soft polar mode was 30% too low."}, "notes": ["The force constants are from frozen waves at 6 distinct wavevectors, on a superlattice that is at least 13 Å across.", "The LO–TO splitting is from Born charges and ε∞ found by perturbation theory with r²SCAN.", "The optical frequencies at Γ are without the shift of the longitudinal modes.", "The sums over the modes are given whether or not the crystal survives to each temperature, and leave out anharmonicity and thermal expansion.", "An instability between the calculated wavevectors could be missed, as could a weak one to a uniform strain.", "The Debye temperature is that of a Debye spectrum with the same mean frequency, and can lie far from the usual one, which rests on the sound waves.", "The dispersion's lines are in the reciprocal axes of the conventional cell, and run from Γ up to the wave that doubles the primitive cell. A point with * is interpolated, which is least sure for the lowest branches, and can make a real mode imaginary. At ζ = 0 the longitudinal modes have their shift for that direction.", "Wavevectors q are in the reciprocal axes of the conventional cell.", "The values leave out spin–orbit coupling.", "The remaining notes are on the crystal's structure and ground state.", "The gap in r²SCAN is typically 20 to 30% too narrow, by our tests."], "values": {"has_imaginary_modes": false, "highest_frequency_cm-1": 330, "optical_frequencies_at_gamma_cm-1": [58, 59, 72, 77, 85, 86, 100, 103, 104, 109, 165, 165, 169, 176, 178, 180, 182, 187, 190, 191, 198, 259, 268, 271, 278, 280, 284, 288, 296, 303, 304, 311, 314], "highest_longitudinal_frequency_at_gamma_cm-1": 330, "frequencies_at_zone_boundary_cm-1": {"q = (1, 0, 0)": [47, 53, 59, 59, 70, 73, 77, 77, 86, 90, 104, 105, 117, 124, 166, 169, 176, 181, 188, 190, 192, 192, 194, 199, 260, 268, 280, 282, 285, 291, 294, 296, 298, 300, 315, 326], "q = (0, 0, 1/2)": [47, 47, 48, 48, 71, 71, 86, 86, 101, 101, 106, 106, 124, 124, 166, 166, 174, 174, 180, 180, 190, 190, 196, 196, 272, 272, 276, 276, 287, 287, 300, 300, 307, 307, 314, 314], "q = (1/2, 1/2, 0)": [50, 61, 65, 70, 72, 74, 81, 88, 92, 97, 102, 104, 119, 131, 159, 166, 168, 169, 182, 185, 188, 190, 198, 200, 266, 274, 276, 282, 286, 291, 299, 300, 303, 307, 312, 321], "q = (1/2, 1/2, 1/2)": [57, 58, 59, 65, 70, 72, 74, 82, 85, 87, 94, 96, 132, 140, 153, 159, 177, 180, 185, 186, 190, 197, 197, 201, 263, 277, 278, 281, 288, 289, 293, 298, 302, 306, 311, 315], "q = (1, 0, 1/2)": [62, 62, 71, 71, 75, 75, 85, 85, 88, 88, 97, 97, 140, 140, 153, 153, 168, 168, 183, 183, 189, 189, 201, 201, 275, 275, 280, 280, 286, 286, 299, 299, 302, 302, 317, 317]}, "dispersion_cm-1": {"(ζ, 0, 0)": {"ζ = 0": [0, 0, 0, 58, 59, 72, 77, 85, 86, 100, 103, 104, 109, 165, 165, 169, 176, 179, 180, 185, 189, 190, 196, 198, 264, 268, 277, 278, 280, 288, 296, 299, 304, 305, 314, 330], "ζ = 1/2*": [43, 52, 68, 70, 74, 78, 82, 82, 86, 96, 104, 106, 122, 144, 148, 164, 169, 174, 182, 184, 187, 191, 198, 200, 266, 273, 279, 279, 286, 291, 300, 301, 304, 307, 312, 320], "ζ = 1": [47, 53, 59, 59, 70, 73, 77, 77, 86, 90, 104, 105, 117, 124, 166, 169, 176, 181, 188, 190, 192, 192, 194, 199, 260, 268, 280, 282, 285, 291, 294, 296, 298, 300, 315, 326]}, "(0, ζ, 0)": {"ζ = 0": [0, 0, 0, 58, 59, 72, 77, 85, 86, 100, 103, 104, 109, 165, 167, 170, 176, 178, 182, 182, 187, 191, 195, 199, 259, 271, 274, 280, 284, 288, 294, 301, 303, 309, 311, 328], "ζ = 1/2*": [27, 43, 61, 62, 68, 70, 77, 78, 83, 92, 96, 100, 104, 154, 167, 171, 177, 181, 182, 187, 189, 192, 195, 197, 259, 268, 278, 281, 285, 290, 294, 299, 301, 302, 314, 328], "ζ = 1": [47, 53, 59, 59, 70, 73, 77, 77, 86, 90, 104, 105, 117, 124, 166, 169, 176, 181, 188, 190, 192, 192, 194, 199, 260, 268, 280, 282, 285, 291, 294, 296, 298, 300, 315, 326]}, "(0, 0, ζ)": {"ζ = 0": [0, 0, 0, 58, 59, 72, 77, 85, 86, 100, 103, 104, 109, 165, 165, 169, 176, 178, 180, 183, 188, 190, 196, 198, 268, 268, 278, 280, 284, 288, 296, 299, 304, 309, 314, 317], "ζ = 1/4*": [28, 28, 56, 57, 62, 74, 80, 83, 87, 101, 102, 105, 107, 158, 166, 167, 174, 175, 180, 182, 189, 190, 195, 197, 270, 270, 277, 279, 285, 288, 298, 299, 305, 308, 313, 316], "ζ = 1/2": [47, 47, 48, 48, 71, 71, 86, 86, 101, 101, 106, 106, 124, 124, 166, 166, 174, 174, 180, 180, 190, 190, 196, 196, 272, 272, 276, 276, 287, 287, 300, 300, 307, 307, 314, 314]}}, "density_of_states": {"bin_width_cm-1": 20, "percent_of_modes": [0, 1, 5, 13, 12, 4, 2, 4, 9, 16, 1, 0, 0, 9, 12, 11, 1]}, "mean_frequency_cm-1": 181, "mean_frequency_by_element_cm-1": {"Zn": 144, "Te": 125, "S": 263}, "debye_temperature_of_the_mean_frequency_K": 346, "widest_gap_cm-1": 57, "branch_groups": [{"branches": 24, "range_cm-1": [0, 202], "kinetic_energy_percent": {"Zn": 67, "Te": 25}}, {"branches": 12, "range_cm-1": [259, 330], "kinetic_energy_percent": {"S": 85, "Zn": 15}}], "zero_point_energy_meV_per_atom": 33.6, "vibrational_free_energy_meV_per_atom": {"50 K": 33, "100 K": 29, "200 K": 10, "298 K": -20, "600 K": -153, "1000 K": -388}, "vibrational_entropy_J_per_K_mol_atoms": {"50 K": 4.0, "100 K": 11.6, "200 K": 24.3, "298 K": 33.2, "600 K": 50.0, "1000 K": 62.5}, "isochoric_heat_capacity_J_per_K_mol_atoms": {"50 K": 7.3, "100 K": 14.9, "200 K": 21.2, "298 K": 23.1, "600 K": 24.5, "1000 K": 24.8}, "isochoric_specific_heat_at_298_K_J_per_g_K": 0.358, "mean_on_site_force_constant_N_per_m": {"Zn": 99, "Te": 144, "S": 140}, "rms_displacement_along_one_axis_at_298_K_Å": {"Zn": 0.109, "Te": 0.094, "S": 0.093}, "rms_displacement_along_one_axis_at_0_K_Å": {"Zn": 0.048, "Te": 0.038, "S": 0.05}, "rms_displacement_by_axis_at_298_K_Å": {"Zn": {"a": 0.108, "b": 0.108, "c": 0.11}, "Te": {"a": 0.093, "b": 0.093, "c": 0.097}, "S": {"a": 0.093, "b": 0.092, "c": 0.094}}}, "structure": {"cell": {"a": 6.892, "b": 11.945, "c": 6.883, "beta": 109.36}, "sites": [["Zn", "4a", 0, 0.0814, 0], ["Zn", "4a", 0.0364, 0.2355, 0.5023], ["Zn", "4a", 0.0449, 0.3993, 0.0326], ["Te", "4a", 0.4021, 0.0859, 0.1348], ["S", "4a", 0.4005, 0.2568, 0.6368], ["S", "4a", 0.4022, 0.4171, 0.1359]], "relaxed_in": "r²SCAN", "starting_structure": "a calculated one from the Alexandria database"}, "ground_state": {"method": "r²SCAN", "program": "dft", "energy_above_hull_meV_per_atom": 42, "magnetic_order": "none"}, "notes_on_the_results": {"notes": ["The zone's boundary is listed only where a wave doubles the cell. The softest mode there has 51% of its kinetic energy on Te and 43% on Zn."]}, "run_times": {"this_property": ["r²SCAN single point (12 atoms, 128 k-points): 36 s on 4 vCPUs (AMD EPYC).", "r²SCAN single point, 162 runs: from 12 s (12 atoms, 128 k-points) to 79 s (24 atoms, 64 k-points) on 16 vCPUs, summing to 88 min.", "r²SCAN DFPT permittivity and Born charges with their ground state (12 atoms, 4×4×4 k-mesh, 8×8×8 k-mesh for the field's response in a reduced basis): 8.6 min on 16 vCPUs (Intel Xeon).", "phonopy, phonon spectrum and thermal properties from given force constants (12 atoms): 4 s on 4 vCPUs (AMD EPYC).", "phonopy, phonon density of states from given force constants (12 atoms): 2 s on 4 vCPUs (AMD EPYC).", "phonopy, phonon dispersion from given force constants (12 atoms): 1 s on 4 vCPUs (AMD EPYC).", "Together these used 26 vCPU-hours."]}}